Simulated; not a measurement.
{"formula": "Ca2MgO3", "space_group": "Immm", "property": "Seebeck coefficient against doping and temperature", "of": {"carriers": "electrons"}, "method": {"name": "Boltzmann equation at a constant relaxation time, on r²SCAN's bands with spin–orbit coupling", "program": "The DFT code and BoltzTraP2 26.3.1", "known_error": "In our only tests with gaps over 1 eV in r²SCAN, on three oxides and TiCoSb, whose gaps reach 2.2 eV, it fell short of all 14 measured coefficients, typically by a third."}, "notes": ["BoltzTraP2 interpolated the bands from 261 k-points that symmetry leaves distinct, and misses further points near the edges by about 1 meV.", "Each mass is that of one parabolic band with as many electrons and the same conductivity or Seebeck coefficient.", "The values without an axis are for grains of all orientations side by side.", "While one sign of carrier conducts, the coefficient depends on how the relaxation time changes with energy, and not on its length. The second set of values has scattering in proportion to the density of states, which in doped crystals missed measurements by more, nearly always falling short, and sometimes had the wrong sign.", "Doping only moves the Fermi level in the static crystal's bands, which is crude at 10²¹ per cm³. Phonon drag and polarons are left out, and whether the crystal can be so doped or so heated isn't calculated.", "The remaining notes are on the crystal's structure and ground state.", "The gap in r²SCAN is typically 20 to 30% too narrow, by our tests."], "caution": "Some of these results are doubtful; see the notes after them.", "values": {"net_doping_per_cm3": [1e+18, 1e+19, 1e+20, 1e+21], "seebeck_coefficient_microvolt_per_K": {"300 K": [-462, -269, -121, -48], "600 K": [-590, -394, -217, -90], "900 K": [-667, -470, -281, -124]}, "seebeck_coefficient_with_scattering_by_density_of_states_microvolt_per_K": {"300 K": [-400, -209, -52, -25], "600 K": [-496, -300, -125, -49], "900 K": [-566, -369, -185, -71]}, "seebeck_coefficient_by_axis_microvolt_per_K": {"a": {"300 K": [-459, -266, -114, -46], "600 K": [-579, -384, -206, -87], "900 K": [-656, -459, -271, -123]}, "b": {"300 K": [-475, -284, -154, -55], "600 K": [-634, -438, -258, -103], "900 K": [-708, -510, -317, -140]}, "c": {"300 K": [-459, -266, -115, -44], "600 K": [-580, -384, -207, -80], "900 K": [-652, -455, -266, -109]}}, "conductivity_over_relaxation_time_1e18_per_ohm_m_s": {"300 K": [0.043, 0.43, 4.2, 40], "600 K": [0.042, 0.42, 4.2, 40], "900 K": [0.041, 0.41, 4.1, 39]}, "conductivity_over_relaxation_time_by_axis_1e18_per_ohm_m_s": {"a": {"300 K": [0.064, 0.64, 6.1, 50], "600 K": [0.059, 0.59, 5.7, 49], "900 K": [0.055, 0.55, 5.4, 49]}, "b": {"300 K": [0.019, 0.19, 2.1, 35], "600 K": [0.023, 0.24, 2.6, 35], "900 K": [0.028, 0.28, 3.0, 35]}, "c": {"300 K": [0.047, 0.46, 4.5, 37], "600 K": [0.044, 0.43, 4.2, 36], "900 K": [0.04, 0.4, 3.9, 34]}}, "fermi_level_above_the_conduction_band_bottom_eV": {"300 K": [-0.07, -0.01, 0.09, 0.31], "600 K": [-0.21, -0.08, 0.06, 0.3], "900 K": [-0.37, -0.19, 0.0, 0.28]}, "conductivity_mass_in_electron_masses": {"300 K": [0.65, 0.66, 0.67, 0.7], "600 K": [0.67, 0.67, 0.68, 0.7], "900 K": [0.68, 0.69, 0.69, 0.72]}, "seebeck_mass_in_electron_masses": {"300 K": [0.78, 0.79, 0.98, 1.6], "600 K": [1.1, 1.1, 1.2, 1.6], "900 K": [1.3, 1.3, 1.4, 1.6]}, "highest_power_factor_over_relaxation_time_1e10_W_per_m_K2_s": {"300 K": 9.4, "600 K": 32, "900 K": 60}, "doping_at_that_power_factor_per_cm3": {"300 K": 5e+20, "600 K": 8e+20, "900 K": 1e+21}, "seebeck_coefficient_at_that_power_factor_microvolt_per_K": {"300 K": -66, "600 K": -99, "900 K": -124}, "with_a_coefficient_of_at_least_100_microvolt_per_K": {"highest_power_factor_over_relaxation_time_1e10_W_per_m_K2_s": {"300 K": 7.9, "600 K": 32}, "doping_at_that_power_factor_per_cm3": {"300 K": 2e+20, "600 K": 8e+20}, "seebeck_coefficient_at_that_power_factor_microvolt_per_K": {"300 K": -101, "600 K": -100}}, "gap_of_these_bands_eV": 4.75}, "structure": {"cell": {"a": 3.237, "b": 4.675, "c": 9.793}, "sites": [["Ca", "4i", 0, 0, 0.3343], ["Mg", "2a", 0, 0, 0], ["O", "2d", 0.5, 0, 0.5], ["O", "4j", 0.5, 0, 0.1514]], "relaxed_in": "r²SCAN", "starting_structure": "a calculated one from the Alexandria database"}, "ground_state": {"method": "r²SCAN", "program": "dft", "energy_above_hull_meV_per_atom": 94, "magnetic_order": "none"}, "notes_on_the_results": {"notes": ["The bands have a gap of 4.75 eV, against a gap of 4.76 eV without spin–orbit coupling.", "Within 0.3 eV of their bottom, the conduction bands have minima at the zone-boundary point k = (0, 0, 1) (one valley), at the zone-boundary point k = (0.5, 0, 0.5) (2 valleys, 0.12 eV higher) and at Γ (one valley, 0.28 eV higher). Here k is in the reciprocal axes of the conventional cell. Valleys with a barrier of under 15 meV between them count as one.", "The highest power factor is sought among the dopings of 10¹⁷ to 10²¹ per cm³ that give the coefficient the carriers' own sign, and leave the Fermi level within 0.5 eV of the gap. At 900 K it is still rising at one of those limits. At 300 and 600 K its coefficient is under 100 μV/K in size, so the carriers' own conduction of heat would leave a poor thermoelectric."]}, "run_times": {"this_property": ["r²SCAN+SOC single point with band energies, 2 runs (6 atoms, 128 k-points): 5 s (bands at 93 k-points) and 8 s (bands at 159 k-points) on 16 vCPUs (AMD EPYC).", "r²SCAN+SOC single point with band energies (6 atoms, 128 k-points, bands at 49 k-points): 24 s on 4 vCPUs (Intel Xeon).", "BoltzTraP2, band interpolation and Boltzmann transport (6 atoms, 9 bands, 261 irreducible k-points): 12 s on 4 vCPUs (AMD EPYC).", "BoltzTraP2, band interpolation and search for valleys (6 atoms, 9 bands, 261 irreducible k-points): 6 s on 4 vCPUs (AMD EPYC).", "Together these used 6.3 vCPU-minutes."]}}